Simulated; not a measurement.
{"fragment": "SiHCl3", "formula": "SiHCl3", "covered_by": "Si*, 12 in the cell, or 7.6 a nm²", "face": "IrSi(011)", "about": "Part of a network of reactions for the thermal atomic layer deposition of IrSi on itself. The slab was cut from the crystal at rev-vdW-DF2's lattice (a = 5.556, b = 3.295, c = 6.265 Å), and is 7.4 Å thick, with its lowest 50% of atoms held and Si outermost. In rev-vdW-DF2 it had the lowest surface energy, by only 1 to 3%, of 38 endings of 9 low-index faces that aren't polar, each in its smallest cell, at chemical potentials midway between those of the film's equilibria with its two neighbouring solids. In rev-vdW-DF2's tests of this slab with Cl, CO and an adatom, a finer k-mesh than the energies' moved an energy of adsorption by up to 0.03 eV (1.6%), and more held layers by 0.07 eV (4.1%), where the percentages are of those energies' mean size.", "method": "Plane-wave PAW DFT in our DFT code. rev-vdW-DF2 made the structures and vibrations, from starts that learned potentials proposed, and r²SCAN+rVV10, optB88-vdW and RPBE are single points on those structures. optB88-vdW is close kin to rev-vdW-DF2, so their agreement shows little. RPBE has no dispersion, so it binds large fragments too weakly, to the slab and to each other. A star marks what is adsorbed. Energies are electronic, with no zero-point energy unless they say so. PET-MAD ran with D3 dispersion. The slab is Ir48Si48, with its lowest 48 atoms held, in a cell of 1.57 nm² by 27.5 Å, with a dipole correction. Its k-mesh is 2×2 shifted for structures and 2×2 shifted for energies, which are extrapolated from a Gaussian smearing of 0.2 eV. Each energy had a search for lower electronic states. rev-vdW-DF2's also tested for a magnet, and the other methods have spin only where it found one. In a bond or a structure the slab's atoms are marked (s) and the layer's (l), and z is from the slab's highest atom under the layer alone. Atoms count as bonded within 1.22 times the sum of their covalent radii plus 0.1 Å, and hollows of different stacking aren't told apart. Wavenumbers are with the slab held still, so by the reduced mass the stretch of a bond to one of its atoms is too low, by up to about half where that atom is much the lighter. The layer is held still too, so the stretch of a heavy atom's bond to one of its light atoms can be several times too low. The layer serves as the surface. Its atoms stay near their places in the lowest arrangement found in which all touch the slab, and none of the slab's moves by over about 1.8 Å. Each energy is taken against that layer alone. Whatever the equation names is added to the whole layer. Whether such a layer would form, or last at a process's temperature, isn't tested here.", "the_layer_alone_in_rev-vdW-DF2": {"copies_by_their_bonds": {"Si to 2 Ir and 1 Si": 8, "Si to 2 Ir": 4}, "contacts_of_bonding_length_between_copies": {"Si–Si": 12}}, "known_errors": ["Against 9 binding energies of H, O and small molecules on Ru, Rh and Ir, derived from measurements, the mean absolute error was 0.33 eV (29% of the mean size) in rev-vdW-DF2, 0.49 (43%) in r²SCAN+rVV10, 0.33 (29%) in optB88-vdW and 0.29 (25%) in RPBE. In rev-vdW-DF2, all of them were too strong. RPBE's error is mostly that of NH₃ and two alkanes, which it binds too weakly or not at all. In rev-vdW-DF2, 7 differences between them of over 0.2 eV (0.61 on average) were 25% off, and 100% had the right sign. So rev-vdW-DF2 missed our pass mark (0.2 eV and 25%, with differences under 50% off and 85% right in sign). Trends between faces are barely tested. No measured case had a halogen, a precursor or a large ligand, or was on Mo or a compound.", "That check is of clean faces. Among spectators only two values were checked, water's binding among O on Ru and CO's barrier to burning among O on Rh (with 0.44 of a layer, against the measured 0.5), and the mean absolute error was 0.18 eV (20% of the mean size) in rev-vdW-DF2, 0.33 (37%) in r²SCAN+rVV10, 0.18 (21%) in optB88-vdW and 0.27 (30%) in RPBE. These are too few for a pass.", "A lower arrangement may exist. A fragment that is no step's reactant has seldom had such a start.", "Of 161 random states and tops on covered faces, a search twice as long from another seed found one lower by over 0.1 eV for 29 (18%), by 1.12 eV at most, and only a higher one for 25. It found one for 1 of the 2 that had none.", "In 14 random cases with no spin in the narrower cells, VASP's r²SCAN+rVV10 gave the saddles' heights over their two ends within 0.008 eV of this program's on average (1.0% of their mean size), and 0.04 eV at worst."], "search": "The learned potential PET-MAD relaxed 112 starts, and then 64 changes to the lowest. The starts brought the free molecule down onto the layer, so a lower form may lie behind a barrier. Another learned potential relaxed the lowest again, with more starts. DFT relaxed 4 of the proposed structures.", "reaction": "SiHCl3(g) → SiHCl3*", "its_energy_eV": {"covered": {"rev-vdW-DF2": -0.45, "r²SCAN+rVV10": -0.47, "optB88-vdW": -0.54, "RPBE": 0.27, "range": "0.81 eV, 187% of their mean size (0.09 eV without RPBE)", "signs": "differ, but only by RPBE's"}, "clean": {"rev-vdW-DF2": -0.47, "r²SCAN+rVV10": -0.54, "optB88-vdW": -0.55, "RPBE": 0.25}}, "rise_from_the_clean_face_eV": {"rev-vdW-DF2": 0.02, "r²SCAN+rVV10": 0.07, "optB88-vdW": 0.0, "RPBE": 0.02, "range": "0.07 eV, of values near zero (0.07 eV without RPBE)", "signs": "too near zero to tell"}, "in_rev-vdW-DF2": {"bonded": "no bond to the slab", "bonded_on_the_clean_face": "no bond to the slab", "bonds_to_the_slab_Å": "none, and the nearest contact is 2.82 Å", "own_bonds_Å": {"Cl1–Si2": 2.05, "Si2–H3": 1.48, "Si2–Cl4": 2.04, "Si2–Cl5": 2.04}, "bader_charge_e": -0.06, "bader_charges_e": {"Cl1": -0.74, "Si2": 2.79, "H3": -0.64, "Cl4": -0.73, "Cl5": -0.73}, "work_function_eV": {"the_layer_alone": 4.72, "with_it": 4.81}, "wavenumbers_cm-1": "12 14 26 39 42 46 163 166 237 460 559 569 732 743 2184", "structure_Å": "Cl1 0.00 0.00 3.80; Si2 -1.71 -1.13 3.81; H3 -2.10 -1.42 2.41; Cl4 -3.19 -0.07 4.73; Cl5 -1.39 -2.88 4.81"}, "run_times": ["a search for a fragment's layers with the learned potential PET-MAD (132 atoms): 5,184 s on 16 vCPUs (AMD EPYC).", "anneals by molecular dynamics, and relaxations with a learned potential, and not DFT (108 atoms): 85 s on one shared H100.", "relaxations with a learned potential, and not DFT, 2 runs (108 to 113 atoms): 2 to 7 s each on one shared H100.", "rev-vdW-DF2 relaxation of a slab in our DFT code, 8 runs (108 to 113 atoms): 117 to 1,172 s each on 16 vCPUs (AMD EPYC, Intel Xeon).", "rev-vdW-DF2 single point on a slab in our DFT code, with a search for lower electronic states, 4 runs (108 to 113 atoms): 28 to 1,047 s each on 16 vCPUs (AMD EPYC, Intel Xeon).", "a search for a fragment's poses with the learned potential PET-MAD (113 atoms): 627 s on 16 vCPUs (AMD EPYC).", "r²SCAN+rVV10 single point on a slab in our DFT code, with a search for lower electronic states, 2 runs (108 to 113 atoms): 169 to 394 s each on 16 vCPUs (AMD EPYC, Intel Xeon).", "optB88-vdW single point on a slab in our DFT code, with a search for lower electronic states, 2 runs (108 to 113 atoms): 39 to 82 s each on 16 vCPUs (AMD EPYC, Intel Xeon).", "RPBE single point on a slab in our DFT code, with a search for lower electronic states, 2 runs (108 to 113 atoms): 29 to 45 s each on 16 vCPUs (AMD EPYC, Intel Xeon).", "rev-vdW-DF2 force constants of an adsorbate by finite differences in our DFT code (113 atoms): 938 s on 16 vCPUs (Intel Xeon)."]}